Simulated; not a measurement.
{"material": "amorphous Al₆₀Hf₁₈Ti₁₄La₈ oxide", "family": "amorphous high-κ oxides", "design": {"base": "Al", "second": "Hf", "second_percent": 18, "third": "Ti", "third_percent": 14, "fourth": "La", "fourth_percent": 8, "nitrogen": 0}, "nominal_atomic_percent": {"Al": 22.56, "Hf": 6.77, "La": 3.01, "O": 62.41, "Ti": 5.26}, "method": "One cell of this glass, which learned potentials quenched from the melt and DFT then relaxed. One cell's values scatter about the glass's. Springs kept the hot anions from pairing. So fast a quench leaves more disorder than a real glass has, and the composition may really crystallise or unmix. VASP then calculated the cells in r²SCAN+rVV10 at one k-point, without spin. A cell counts as relaxed if no force is over 0.15 eV/Å. A learned potential proposes how the ions follow a strain or a field, and directions in which it slides are pinned. That can leave one cell's modulus a fifth too high. The moduli are Voigt's averages, an upper bound. Neighbours are counted within 1.32 times the cation's usual distance to its three nearest anions, and their means are over the cations. The mean bond length averages each kind of bond's median. The formation energy is from the elements' crystals and molecules, whose runs had their own cutoff and k-meshes, with no correction. The electrons' responses are plain r²SCAN's. The spectrum is of independent electrons on a finer mesh, with the empty bands raised by HSE06's shift. Tauc's line is fitted where α is 30,000 to 200,000 per cm, and no gap is given where it ends well below the cells' lowest transitions. The index is at 633 nm, from ε∞ in a finite field, with that spectrum's dispersion.", "check_against_measurements": {"summary": "Against measurements on dense films and bulk glasses of oxides and oxynitrides, this method's mean error, and its root-mean-square error in a change, were: density 1% low and 5% (45 cases); Young's modulus 18% low and 21% (29 cases); index 1% high and 3% (34 cases); dielectric constant κ 3% low and 37% (76 cases); Tauc gap 13% low and 23% (31 cases, and 1 with no value). Over amorphous materials of all sorts, they were 1% high and 2% for 50 bond lengths, and 1% high and 13% for 53 coordination numbers. No formation energy or thermal conductivity was compared.", "properties": {"density": {"bar": "met", "least_change_taken_as_resolved": "12%"}, "Young's modulus": {"bar": "missed, with an error in a change of 21% (23% among films), against a bar of 11% and 64% for predicting no change", "least_change_taken_as_resolved": "26%"}, "refractive index": {"bar": "missed, with an error in a change of 4.1% among films, against a bar of 3.5% and 19% for predicting no change", "least_change_taken_as_resolved": "7%"}, "dielectric constant κ": {"bar": "missed, with an error in a change of 37% (45% among films), against a bar of 15% and 90% for predicting no change", "least_change_taken_as_resolved": "57%"}, "Tauc gap": {"bar": "missed, with an error in a change of 23%, against a bar of 9% and 39% for predicting no change", "least_change_taken_as_resolved": "26%"}, "mean bond length": {"bar": "missed, with an error in a change of 2.7% among films, against a bar of 2% and 22% for predicting no change", "least_change_taken_as_resolved": "4%"}, "mean coordination number": {"bar": "missed, with an error in a change of 13% (15% among films), against a bar of 10% and 69% for predicting no change", "least_change_taken_as_resolved": "17%"}}}, "atoms_in_the_cell": {"Al": 23, "Hf": 7, "La": 3, "O": 63, "Ti": 5}, "density_g_per_cm3": 5.02, "youngs_modulus_gpa": 132.319, "mean_coordination": 5.263, "mean_bond_length_angstrom": 1.964, "formation_energy_ev_per_atom": -3.386, "static_dielectric_constant": 13.595, "refractive_index": 1.901, "tauc_gap_ev": 4.351, "bulk_modulus_gpa": 114.676, "shear_modulus_gpa": 50.593, "electronic_dielectric_constant": 3.517, "hse06_gap_between_levels_at_gamma_ev": 4.065, "failures": [], "structure_from_the_learned_potential": {"cubic_cell_side_angstrom": 10.53, "positions_angstrom": {"Al": [[2.479, 6.646, 4.691], [4.977, 2.0, 10.262], [9.881, 2.662, 1.487], [8.703, 0.656, 8.142], [7.508, 3.372, 7.07], [7.391, 0.901, 1.59], [7.899, 2.87, 9.858], [2.176, 8.859, 6.595], [10.372, 8.335, 4.656], [0.276, 6.528, 10.365], [5.065, 4.57, 8.714], [10.504, 3.428, 7.45], [6.083, 0.654, 4.398], [5.913, 0.609, 7.55], [5.258, 8.957, 1.114], [4.713, 4.714, 5.974], [7.508, 9.349, 5.923], [0.716, 9.026, 9.168], [10.296, 0.105, 2.968], [0.441, 1.31, 9.621], [8.854, 1.793, 5.142], [4.415, 6.358, 2.004], [3.742, 0.228, 5.487]], "Hf": [[5.173, 7.682, 4.939], [2.562, 6.051, 7.937], [7.886, 6.331, 5.107], [3.5, 10.174, 9.099], [0.862, 0.961, 6.384], [1.891, 8.208, 1.904], [2.155, 3.15, 4.373]], "La": [[8.099, 7.653, 1.791], [2.515, 4.142, 0.841], [6.62, 3.961, 2.863]], "O": [[1.724, 5.164, 4.032], [2.333, 8.404, 8.384], [5.994, 4.268, 7.179], [8.857, 3.804, 8.3], [0.708, 2.489, 0.409], [8.495, 5.518, 3.208], [7.779, 0.44, 5.071], [1.373, 7.777, 3.784], [9.108, 1.456, 9.69], [3.561, 4.415, 7.579], [4.853, 8.914, 9.954], [7.139, 1.935, 8.066], [10.297, 10.287, 8.306], [4.686, 4.659, 1.978], [4.367, 0.487, 3.682], [10.419, 7.487, 8.534], [6.695, 1.65, 3.036], [3.878, 6.96, 3.556], [6.038, 5.46, 4.843], [8.44, 3.458, 0.965], [0.355, 6.132, 1.702], [0.584, 5.117, 7.42], [0.032, 3.541, 2.894], [2.922, 6.662, 1.162], [2.346, 1.213, 5.012], [7.991, 3.334, 5.355], [8.884, 8.249, 5.758], [1.425, 10.328, 2.383], [1.588, 7.124, 6.319], [6.778, 4.5, 9.581], [7.16, 7.362, 9.257], [4.588, 6.398, 8.705], [7.435, 10.057, 7.575], [0.993, 2.202, 8.208], [9.42, 1.668, 6.831], [4.728, 1.197, 8.738], [1.627, 5.619, 9.679], [1.637, 10.484, 9.883], [0.574, 8.252, 0.286], [6.633, 1.845, 0.255], [6.429, 7.553, 6.589], [3.954, 3.623, 4.867], [3.655, 9.217, 1.84], [0.716, 3.065, 5.84], [4.944, 9.483, 7.632], [9.668, 8.998, 3.15], [5.989, 9.486, 4.938], [9.197, 1.009, 1.895], [3.924, 0.923, 0.623], [0.693, 9.477, 5.786], [7.039, 7.596, 3.858], [5.243, 1.132, 5.98], [2.628, 2.408, 2.533], [9.117, 6.019, 10.38], [3.824, 6.328, 5.98], [2.643, 0.062, 7.151], [4.337, 3.586, 10.003], [10.284, 1.102, 4.404], [8.502, 5.936, 7.111], [3.481, 8.937, 5.395], [5.779, 7.307, 1.481], [10.04, 6.398, 4.907], [6.803, 9.776, 1.458]], "Ti": [[10.24, 6.623, 6.94], [8.016, 5.751, 9.016], [10.45, 5.317, 3.246], [5.655, 7.909, 8.383], [3.156, 0.636, 2.319]]}}, "structure_relaxed_by_dft": {"cubic_cell_side_angstrom": 10.534, "positions_angstrom": {"Al": [[2.481, 6.652, 4.697], [4.976, 2.017, 10.25], [9.88, 2.669, 1.493], [8.687, 0.636, 8.154], [7.517, 3.374, 7.072], [7.395, 0.91, 1.58], [7.905, 2.875, 9.86], [2.181, 8.861, 6.6], [10.368, 8.344, 4.67], [0.291, 6.524, 10.374], [5.095, 4.612, 8.724], [10.514, 3.416, 7.461], [6.091, 0.65, 4.388], [5.898, 0.634, 7.54], [5.267, 8.958, 1.098], [4.714, 4.717, 5.998], [7.464, 9.326, 5.935], [0.715, 9.018, 9.176], [10.296, 0.094, 2.963], [0.425, 1.294, 9.643], [8.854, 1.763, 5.15], [4.409, 6.363, 1.993], [3.752, 0.218, 5.465]], "Hf": [[5.166, 7.677, 4.93], [2.579, 6.083, 7.95], [7.892, 6.358, 5.114], [3.493, 10.19, 9.103], [0.859, 0.942, 6.401], [1.876, 8.202, 1.914], [2.145, 3.139, 4.393]], "La": [[8.099, 7.657, 1.788], [2.53, 4.126, 0.837], [6.622, 3.974, 2.902]], "O": [[1.72, 5.161, 4.063], [2.348, 8.399, 8.394], [6.019, 4.291, 7.187], [8.875, 3.789, 8.299], [0.7, 2.488, 0.412], [8.52, 5.55, 3.226], [7.772, 0.415, 5.09], [1.365, 7.775, 3.804], [9.102, 1.452, 9.695], [3.594, 4.448, 7.598], [4.914, 8.969, 9.931], [7.141, 1.939, 8.068], [10.27, 10.254, 8.333], [4.687, 4.661, 2.012], [4.365, 0.489, 3.655], [10.459, 7.444, 8.551], [6.714, 1.652, 3.039], [3.863, 6.98, 3.54], [6.038, 5.471, 4.872], [8.431, 3.451, 0.974], [0.362, 6.166, 1.716], [0.615, 5.095, 7.431], [0.024, 3.559, 2.894], [2.913, 6.659, 1.158], [2.347, 1.207, 5.028], [7.992, 3.306, 5.353], [8.864, 8.262, 5.725], [1.416, 10.312, 2.38], [1.598, 7.123, 6.331], [6.806, 4.522, 9.578], [7.213, 7.395, 9.244], [4.637, 6.445, 8.688], [7.397, 10.053, 7.593], [0.977, 2.171, 8.218], [9.415, 1.625, 6.835], [4.713, 1.213, 8.727], [1.646, 5.619, 9.69], [1.63, 10.476, 9.895], [0.573, 8.25, 0.287], [6.628, 1.841, 0.243], [6.475, 7.602, 6.567], [3.936, 3.624, 4.901], [3.641, 9.224, 1.777], [0.692, 3.049, 5.845], [4.92, 9.498, 7.604], [9.678, 8.983, 3.139], [5.959, 9.49, 4.917], [9.201, 1.009, 1.896], [3.889, 0.979, 0.608], [0.686, 9.468, 5.807], [7.009, 7.587, 3.83], [5.241, 1.139, 5.96], [2.59, 2.397, 2.548], [9.142, 6.002, 10.395], [3.824, 6.332, 5.975], [2.638, 0.051, 7.163], [4.362, 3.618, 10.001], [10.288, 1.085, 4.403], [8.524, 5.93, 7.109], [3.469, 8.934, 5.383], [5.772, 7.302, 1.447], [10.056, 6.396, 4.951], [6.802, 9.787, 1.458]], "Ti": [[10.27, 6.583, 6.944], [8.042, 5.782, 9.017], [10.467, 5.331, 3.259], [5.689, 7.966, 8.377], [3.139, 0.637, 2.301]]}}, "run_times": ["melt and quench on the learned potential PET-MAD-S 1.6 (with VASP's single points, to correct its pressure), 6 runs (101 to 104 atoms): 3,740 to 7,496 s each on 4 vCPUs (AMD EPYC, Intel Xeon).", "r²SCAN+rVV10 relaxation in VASP, 6 runs (101 to 104 atoms): 313 to 564 s each on 16 vCPUs (AMD EPYC, Intel Xeon).", "r²SCAN response to a field in VASP, 4 runs (101 to 104 atoms): 1,589 to 2,294 s each on 16 vCPUs (AMD EPYC).", "r²SCAN+rVV10 force constants in VASP, 4 runs (101 to 104 atoms): 588 to 1,061 s each on 16 vCPUs (AMD EPYC, Intel Xeon).", "r²SCAN+rVV10 elastic constants in VASP, 6 runs (101 to 104 atoms): 1,023 to 1,742 s each on 16 vCPUs (AMD EPYC).", "HSE06 levels in VASP, 4 runs (101 to 104 atoms): 195 to 281 s each on 16 vCPUs (AMD EPYC, Intel Xeon).", "r²SCAN optical spectrum in VASP, 4 runs (101 to 104 atoms): 538 to 629 s each on 16 vCPUs (AMD EPYC, Intel Xeon)."]}